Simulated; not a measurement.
{"formula": "MoGaAl4", "space_group": "P6_322", "property": "Bader charges", "method": {"name": "r²SCAN, with Bader's analysis of the density", "program": "our DFT code", "known_error": "In our tests on over 100 crystals, our DFT code's and VASP's mean charges of an element differed by 0.01 e in the median, and by about 0.3 e at most, in perchlorates, where our DFT code's match a calculation with all the electrons."}, "notes": ["Sites are numbered by element in the order of the structure's list, and are given only where an element's atoms differ by 0.05 e or more.", "A Bader charge is not an oxidation state: in a salt it's usually smaller, and in an alloy it also counts how the atoms share the space.", "Our own script averages the atoms' charges, and gives any maximum of the density on a bond between two like atoms of a non-metal or metalloid to those atoms.", "Electrons between the atoms, as in an electride, count as an atom's unless the density has a maximum there."], "structure": {"cell": {"a": 4.895, "c": 8.751}, "sites": [["Mo", "2c", "1/3", "2/3", 0.25], ["Ga", "2d", "1/3", "2/3", 0.75], ["Al", "2b", 0, 0, 0.25], ["Al", "6g", 0.6623, 0, 0]], "relaxed_in": "r²SCAN", "starting_structure": "a calculated one, made by putting other elements into a structure from the Materials Project or the Crystallography Open Database and relaxing it with the learned potential PET-OMat"}, "values": {"mean_charges_e": {"Mo": -1.45, "Ga": -0.76, "Al": 0.55}, "charges_of_unlike_sites_e": {"Al1": 0.92, "Al2": 0.43}, "mean_basin_volumes_Å3": {"Mo": 23.1, "Ga": 17.8, "Al": 12.5}}, "ground_state": {"method": "r²SCAN", "program": "our DFT code", "energy_above_hull_meV_per_atom": 31, "magnetic_order": "none"}, "run_times": {"this_property": ["Our DFT code, r²SCAN single point with Bader charges (12 atoms, 600 k-points): 2.0 min on 4 vCPUs (AMD EPYC)."]}}